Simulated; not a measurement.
{"formula": "Er2Co3Ge5", "space_group": "C2/c", "property": "magnetic moments under pressure", "method": {"name": "r²SCAN, from cells of slightly less and more volume with the shape and atoms relaxed, at 0 K", "program": "our DFT code", "known_error": "In our tests of r²SCAN on three strongly magnetic metals, the net moment's fall with pressure was within 12% of the measured one in two of them, but three times too small in YFe₂, and in 29 crystals whose d ln m/d ln V was 1 or more, another meta-GGA found no magnetic order in half, and typically differed by a factor of two in the rest; none of those tests used our PAW files with 4f in the core."}, "notes": ["The remaining notes are on the crystal's structure and ground state.", "Er is calculated as trivalent, with its 4f electrons held in the core, so their moment and levels are left out. Its PAW file is pslibrary's, regenerated with an added f projector that was set by agreement with VASP.", "r²SCAN can give a metal moments that are too large, or that the real one lacks, and can choose the wrong order."], "caution": "Some of these results are doubtful; see the notes after them.", "structure": {"cell": {"a": 10.909, "b": 11.677, "c": 5.69, "beta": 119.4}, "sites": [["Er", "8f", 0.2335, 0.139, 0.2325], ["Co", "4e", 0, 0.5044, 0.25], ["Co", "8f", 0.0984, 0.1403, 0.6208], ["Ge", "4e", 0, 0.0095, 0.25], ["Ge", "4e", 0, 0.2705, 0.25], ["Ge", "4e", 0, 0.7157, 0.25], ["Ge", "8f", 0.1688, 0.4073, 0.1734]], "relaxed_in": "r²SCAN", "starting_structure": "a calculated one from the Materials Project"}, "values": {"log_moment_slope_with_log_volume": null, "hydrostatic_bulk_modulus_GPa": null}, "ground_state": {"method": "r²SCAN", "program": "our DFT code", "energy_above_hull_meV_per_atom": 0, "magnetic_order_without_4f_moments": "ferromagnetic", "kind_of_order_is_decided_in_this_method": false}, "notes_on_the_results": {"notes": ["Under pressure the cell's shape doesn't follow smoothly, so the numbers that follow may be far off, and don't count as results. With 2% less and more volume (steps of 0.02 in ln V), and the shape and atoms relaxed, in the same magnetic order, the pressure changes by +2.69 and −2.43 GPa, which is a bulk modulus of 128 GPa. Each 1% of volume changes a by 0.20%, b by 0.37% and c by 0.39%, and the angles too. The integral of the spin density's size, which is 0.19 μB per atom, changes by −7.13% when squeezed and by +7.10% when stretched, so d ln m/d ln V is 3.56. The net moment changes by −0.082 and +0.080 μB per formula unit.", "The remaining notes are on the crystal's structure and ground state.", "The magnetic order is undecided, since the lowest states are too close to rank with confidence."]}, "run_times": {"this_property": ["Our DFT code, r²SCAN relaxation in a fixed cell, 9 runs (20 atoms, 288 k-points, spin-polarised): from 3.0 min (4 steps) to 8.9 min (5 steps) on 16 vCPUs (Intel Xeon), summing to 60 min."]}}